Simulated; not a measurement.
{"formula": "CaRhPd2In4", "space_group": "R-3m", "property": "plasma frequency and Fermi velocity", "method": {"name": "r²SCAN", "program": "The DFT code and BoltzTraP2 26.3.1", "known_error": "In our tests on 28 metals, its plasma frequencies missed the measured ones by 13% in the median and were mostly too high, most of all in the magnets Fe and FeSn, at 1.7 and 2.6 times the measured."}, "notes": ["BoltzTraP2 interpolated the bands from 144 irreducible k-points. The sums over the Fermi surface are at 300 K, without spin–orbit coupling. The plasma frequency is Drude's, unscreened. All electrons are taken to have one mean free path λ, which isn't calculated. Correlations that make electrons heavier are left out."], "structure": {"cell": {"a": 4.501, "c": 28.987}, "sites": [["Ca", "3a", 0, 0, 0], ["Rh", "3b", 0, 0, 0.5], ["Pd", "6c", 0, 0, 0.2322], ["In", "6c", 0, 0, 0.1338], ["In", "6c", 0, 0, 0.4021]], "relaxed_in": "r²SCAN", "starting_structure": "a calculated one from the Alexandria database"}, "values": {"plasma_frequency_eV": 4.8, "rms_fermi_velocity_1e5_m_per_s": 6.74, "resistivity_times_mean_free_path_1e-16_ohm_m2": 15.2, "lowest_plasma_frequency_eV": 3.16, "highest_plasma_frequency_eV": 5.44, "resistivity_times_mean_free_path_along_best_axis_1e-16_ohm_m2": 12.3, "resistivity_times_mean_free_path_along_worst_axis_1e-16_ohm_m2": 28.2}, "ground_state": {"method": "r²SCAN", "program": "dft", "energy_above_hull_meV_per_atom": 97, "magnetic_order": "none"}, "notes_on_the_results": {"notes": ["The plasma frequency is 5.44 eV in the ab plane and 3.16 along c, with a root mean square of 4.80. On their own k-mesh, these sums have 0.41 states per eV and atom at the Fermi level.", "The resistivity times λ is 12.3 × 10⁻¹⁶ Ω m² in the ab plane and 28.2 along c, with a harmonic mean of 15.2."]}, "run_times": {"this_property": ["r²SCAN single point with band energies (8 atoms, 338 k-points, bands at 50 k-points): 25 s on 4 vCPUs (Intel Xeon).", "r²SCAN single point with band energies, 2 runs (8 atoms, 338 k-points): 13 s (bands at 144 k-points) and 13 s (bands at 320 k-points) on 16 vCPUs (Intel Xeon).", "BoltzTraP2, band interpolation and Boltzmann transport, 2 runs (8 atoms): 12 s (5 bands, 50 irreducible k-points) and 12 s (6 bands, 144 irreducible k-points) on 4 vCPUs (AMD EPYC).", "Together these used 10 vCPU-minutes."]}}